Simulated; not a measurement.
{"material": "amorphous As₂₉Ge₁₉Si₁₁Se₄₁", "nominal_atomic_percent": {"As": 29.0, "Ge": 19.0, "Se": 41.0, "Si": 11.0}, "how_its_cells_were_made": "A learned potential (a NEP) cooled 6 melts of about 100 atoms (starting temperature 1200 K) at 0.7 K/ps, under 0.3 GPa, and another, PET-MAD, annealed them. VASP, in r²SCAN+rVV10 without spin, then relaxed each glass's atoms and volume at 0 K. The melts were cooled under a load, which was chosen to bring six trial glasses near their measured densities. So fast a quench leaves more disorder than a real glass has, and the composition may really crystallise or unmix.", "cell": "Number 1 of 6. One cell's values scatter about the glass's.", "atoms_in_the_cell": {"As": 28, "Ge": 19, "Se": 40, "Si": 11}, "structure": {"method": "A learned potential's quench, last relaxed in r²SCAN+rVV10 by our DFT code.", "cubic_cell_side_angstrom": 13.933, "positions_angstrom": {"As": [[11.56, 8.63, 9.16], [4.89, 12.9, 4.98], [8.1, 8.24, 8.02], [9.93, 11.05, 3.53], [8.65, 7.3, 10.29], [11.76, 2.68, 0.08], [9.5, 9.21, 13.35], [2.28, 5.07, 5.53], [12.08, 5.09, 6.89], [12.37, 3.77, 10.47], [10.68, 12.06, 10.89], [5.57, 11.7, 8.75], [10.88, 2.24, 11.78], [2.32, 2.72, 4.8], [12.53, 5.66, 12.06], [13.74, 10.37, 5.35], [13.28, 4.5, 3.02], [7.67, 9.2, 11.51], [13.87, 4.04, 13.41], [11.82, 7.14, 5.55], [13.33, 13.68, 5.37], [7.77, 12.6, 0.55], [10.42, 8.69, 7.01], [12.32, 3.5, 5.03], [9.02, 12.57, 9.18], [10.25, 11.74, 7.17], [1.05, 6.2, 3.64], [0.13, 8.07, 6.05]], "Ge": [[0.56, 4.91, 7.32], [6.02, 1.58, 9.72], [4.45, 0.87, 6.58], [0.6, 10.71, 2.87], [0.24, 11.78, 9.25], [0.21, 2.01, 5.84], [7.55, 11.9, 4.14], [6.33, 4.08, 9.33], [4.89, 3.2, 3.27], [10.21, 2.91, 3.72], [11.83, 0.26, 10.6], [10.21, 13.47, 3.39], [13.92, 8.25, 8.5], [11.83, 11.07, 8.95], [7.78, 10.46, 9.26], [6.39, 6.26, 10.66], [11.25, 13.92, 6.73], [7.5, 5.54, 3.31], [9.71, 11.22, 1.08]], "Se": [[3.85, 2.98, 13.29], [3.66, 1.37, 9.96], [8.05, 4.45, 7.68], [6.4, 11.35, 2.01], [11.75, 12.22, 0.33], [1.14, 1.41, 1.4], [0.21, 13.58, 10.85], [0.9, 10.89, 13.39], [0.55, 3.01, 11.36], [6.94, 9.88, 5.47], [4.66, 7.77, 9.9], [2.4, 5.13, 1.91], [6.23, 2.29, 5.29], [4.39, 9.86, 13.1], [1.65, 12.87, 7.66], [6.49, 13.88, 7.89], [12.83, 9.01, 2.11], [4.48, 4.47, 7.85], [3.4, 9.62, 6.48], [11.12, 1.45, 8.57], [11.03, 6.28, 1.49], [8.71, 5.27, 13.11], [6.88, 3.81, 1.9], [2.59, 9.16, 2.38], [2.58, 12.59, 4.29], [11.71, 8.95, 12.53], [9.47, 0.88, 5.33], [5.81, 6.09, 4.91], [9.33, 5.0, 4.7], [1.28, 9.73, 9.87], [0.72, 2.64, 8.07], [8.76, 0.54, 1.73], [1.02, 6.22, 9.25], [3.4, 13.39, 13.27], [6.67, 0.77, 11.84], [5.61, 6.22, 12.9], [2.04, 7.32, 12.87], [12.44, 0.43, 3.22], [4.89, 0.89, 2.32], [7.63, 7.67, 2.17]], "Si": [[12.8, 10.2, 0.24], [4.4, 1.11, 12.09], [10.94, 4.88, 13.59], [5.22, 11.02, 6.44], [1.88, 11.26, 6.01], [4.14, 7.81, 12.14], [1.34, 3.28, 2.73], [2.38, 9.27, 0.15], [6.18, 4.36, 6.35], [9.11, 7.05, 0.59], [3.33, 1.24, 0.76]]}}, "density": {"method": "The volume that VASP's r²SCAN+rVV10 gave after the learned potential's quench.", "known_error": "It was about 4% under the measured density in 32 chalcogenide glasses and films.", "g_per_cm3": 4.26}, "thermal_conductivity": {"method": "Calculated by the harmonic theory of Allen and Feldman, in r²SCAN+rVV10 without spin, by our plane-wave PAW DFT code. That relaxed the cell's atoms again at its volume, to 0.003 eV/Å, and found its force constants by perturbation theory, at 300 eV and Γ. They were interpolated to 4×4×4 wavevectors. The long-ranged forces of the Born charges are left out in this cell, where the filled and empty levels at that k-point, which may be a defect's, lie within 0.5 eV, and the levels there are smeared by 0.05 eV. A mode's diffusivity sums its couplings to the others by the heat flux, and we gave that sum's delta function a Gaussian's standard deviation of 0.5 meV, which is four spacings of the lower half of the modes. The modes have Bose–Einstein statistics, and the structure is frozen at every temperature. Anharmonicity, the long free paths of sound waves, any electrons' heat and a film's interfaces are left out.", "known_error": "It usually reads low, and it failed its check on changes. For about 35 chalcogenide glasses and films at room temperature, it gave a median of about 0.75 of the measured value, and 0.6 to 1.15 for eight in ten. Most bulk selenides read about 0.7, as did Ge₂Sb₂Te₅, the best-measured film, while one laboratory's films and two Te-rich glasses mostly read high. It followed the changes among bulk Ge–Ga–Se glasses, but among like tellurides it did worse than assuming none. Other temperatures are unchecked, and many such glasses soften or crystallise below 600 K.", "at_300_k_w_per_m_k": 0.166, "along_x_y_and_z_at_300_k_w_per_m_k": [0.151, 0.166, 0.182], "by_temperature_w_per_m_k": {"100 K": 0.149, "150 K": 0.159, "200 K": 0.163, "250 K": 0.165, "300 K": 0.166, "400 K": 0.168, "500 K": 0.168, "600 K": 0.169}}, "run_times": ["r²SCAN+rVV10 relaxation, perturbation theory and Allen–Feldman sums in our DFT code (98 atoms): 744 s on 16 vCPUs (AMD EPYC)."]}